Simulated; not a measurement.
{"formula": "KBa2Cr2F11", "space_group": "I4/mmm", "property": "refractive index and optical absorption", "method": {"name": "r²SCAN+U by independent particles, moved to HSE06's gap, without excitons, local fields, phonons or spin–orbit coupling", "program": "dft", "known_error": "We have no test on magnets, and in our tests on 54 other crystals with direct gaps over 1.2 eV, it missed the refractive index measured below the gap by 3% on average."}, "notes": ["In a magnet one shift for all transitions is crude, and those within an ion's own shell, which colour many such crystals, are missing.", "The onsets share the error of HSE06's gap. In our tests on 44 magnetic insulators of 3d metals, HSE06 missed the measured gap, mostly an edge of absorption, by 0.7 eV on average, and was usually too wide.", "Coordinates of k are in the reciprocal axes of the conventional cell.", "The remaining notes are on the crystal's structure and ground state.", "In our tests on five chlorides and bromides, the gap in r²SCAN with a U was up to 1.5 eV too narrow. We have tested no fluoride, whose gap may be several eV too narrow.", "r²SCAN+U can choose the wrong magnetic order, or give one to a crystal that really has none."], "values": {"refractive_index_at_long_wavelengths": 1.48, "electronic_permittivity": 2.2, "refractive_index_at_589_nm": 1.49, "birefringence_at_long_wavelengths": 0.006, "birefringence_at_589_nm": 0.006, "abbe_number": 78, "onset_of_direct_absorption_at_1_per_μm_eV": 6.87, "onset_above_band_gap_eV": 1.0, "onset_of_direct_absorption_at_10_per_μm_eV": 6.91, "direct_absorption_at_589_nm_per_μm": 0, "efficiency_of_an_ideal_solar_cell_0.5_μm_thick_by_direct_absorption_percent": 0.0}, "structure": {"cell": {"a": 5.878, "c": 15.277}, "sites": [["K", "2a", 0, 0, 0], ["Ba", "4d", 0, 0.5, 0.25], ["Cr", "4e", 0, 0, 0.3766], ["F", "2b", 0, 0, 0.5], ["F", "4e", 0, 0, 0.2519], ["F", "16m", 0.2296, 0.2296, 0.3693]], "relaxed_in": "r²SCAN+U (U = 1 eV on Cr)", "starting_structure": "a calculated one, made by putting other elements into a structure from the Materials Project or the Crystallography Open Database and relaxing it with the learned potential PET-OMat"}, "ground_state": {"method": "r²SCAN+U", "program": "dft", "energy_above_hull_meV_per_atom": 27, "magnetic_order": "antiferromagnetic"}, "notes_on_the_results": {"notes": ["Every transition is moved up by 1.78 eV, which makes the least direct gap 5.97 eV, as in HSE06. The band gap in HSE06 is 5.88 eV, and without phonons nothing is absorbed between the two.", "The transition across r²SCAN+U's least direct gap, at the zone-boundary point k = (0, 0, 1), is forbidden or nearly so: its Kane energy 2|p|²/m is under 0.01 eV. No transition at that point up to 3.0 eV higher has a mean Kane energy of 1 eV.", "Direct absorption that is under 1 per μm, but can still matter in a thick piece, begins at the least direct gap of 5.97 eV.", "The polarisations' onsets lie close together: their spread, from where one reaches 1 per μm to where all do, is 0.06 eV.", "Up to 13 eV, the mean ε₂, smoothed by 0.1 eV, has peaks of 0.31 at 6.9 eV, 1.3 at 9.0 eV, 2.2 at 10.0 eV and 1.7 at 12.0 eV."]}, "run_times": {"this_property": ["HSE06 single point with band energies (16 atoms, 32 k-points, bands at 3 k-points, spin-polarised): 64 s on 16 vCPUs (Intel Xeon).", "r²SCAN+U single point with independent-particle optics (16 atoms, 147 k-points, 141 bands, k·p interpolation between the k-points, spin-polarised): 3.6 min on 4 vCPUs (Intel Xeon).", "r²SCAN+U single point with independent-particle optics (16 atoms, 147 k-points, 1 k-point for the optics, 50 empty bands, spin-polarised): 2.5 min on 4 vCPUs (Intel Xeon).", "Together these used 42 vCPU-minutes."]}}